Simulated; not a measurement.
{"what": "The least recoil energy that knocks Al off a surface, as in sputtering and in the ion step of plasma atomic layer etching", "surface": "bare Al(110), then modified (added O: 8 in the cell, or 8.9 per nm²)", "kick": "It's given to the Al atom, along the outward normal.", "series": "Other records change the material, its ending, the modifier, its coverage, the kicked atoms or the angle.", "method": "Born–Oppenheimer molecular dynamics in plane-wave PAW DFT, with r²SCAN in VASP, a cutoff of 400 eV and no dipole correction. It has a shifted 2×2 mesh, Gaussian smearing of 0.2 eV, whose free energy it follows, and the PAW files Al and O.", "search": "The kicked atoms are given one common velocity, and the rest start still, at 0 K. Velocity Verlet moves them on VASP's forces, with no thermostat and a time step that keeps each move under about 0.1 Å. As bonds stretch, the electrons are solved again from spin-polarised starts, and a lower state is taken. A trial near the threshold then goes back to about where that state became the lower. The energy that it still gains is added to the outward motion of the kicked atoms and their ligands. A trial ends once the leading atom has turned back, or has come clear, with whatever it carries, by 2.5 Å more than the covalent radii's sum and at least 4 Å, or by 0.8 Å less once it's over the whole slab and pulled by under 0.2 eV/Å. One that does neither in 1.6 ps or 700 steps, or that nears the slab's next image, counts as not leaving. One that is clear counts as leaving if it has energy to spare. That is its kinetic energy along the normal, less the binding that remains and the numerical drift of the total energy, of which a hot molecule, or one with atoms that weren't kicked, is charged only its rise's share. The binding comes from the slab and the fragment calculated apart, each neutral and as it stands. Kicks are tried until one that takes it off and one that doesn't lie within 6%. That assumes that a stronger kick never does less, which can fail where the atom runs into others or can take them with it. Where that seemed likely, a weaker kick was tried too.", "limits": "This is one site and one direction, and counts only the first flight. What leaves is taken to be neutral, and the electrons stay in their lowest state that was found. Their total spin is free to change, which a real flight may be too quick for, and would then cost more. There are no vibrations, which would spread the threshold, and no spin–orbit coupling, which would lower it for a heavy open-shell atom. It isn't the ion energy at which sputtering begins, since an ion passes on only part of its energy, and that has to be turned outwards.", "check_against_measurements": "Three thresholds in r²SCAN were checked against electron-beam damage. A threshold's largest part is the energy to free an atom, which was checked by 24 elements' cohesive energies, without zero-point or spin–orbit terms. In r²SCAN those are a mean of 0.36 eV (6%) off, and the differences between elements 0.51 eV (25%), of which 94% have the right sign. The three thresholds meet the marks that were set beforehand, but those differences miss theirs, of 20%, so a comparison between elemental solids is rough. Al's own cohesive energy is 3.61 eV, 6.5% over the measured one (Kittel, 2005). Its bonds to other elements weren't checked.", "slab": "Al₆₄O₈, over 90 Å². The slab was cut from the bulk crystal, with 8 atomic layers. The lowest 3 are held at the bulk's places. The modified layer is the lowest, in r²SCAN+rVV10 in our DFT code, of those that learned potentials proposed after 11,464 trial structures. A plasma leaves a layer that is less ordered, and often thicker. Its lattice is r²SCAN+rVV10's, from our DFT code. Its free atoms were relaxed in r²SCAN in VASP, to a largest force of 0.03 eV/Å.", "threshold_in_r²SCAN": {"eV": 14.8, "between_eV": [14.7, 15.51], "found": "where the spare energy vanishes, by interpolation", "the_Al_leaves_just_above_it_as": "Al", "ratio_to_the_frozen_removal_energy": 1.12}, "the_kicked_atoms": {"about": "In r²SCAN, before the kick. Bonds are judged by distance, up to 1.25 times the covalent radii's sum, but none is counted between a compound's cations, and only one for an H on a non-metal. Bader's charges scatter by about 0.1 e between like atoms.", "kicked_mass_Da": 27.0, "depth_of_the_Al_under_the_highest_atom_Å": 0.49, "bonds_to_the_rest_Å": {"Al–Al": [2.62, 2.7], "Al–O": [1.69, 1.81, 1.82, 1.86]}, "Bader_charges_e": {"the_kicked_Al": 2.47, "mean_of_the_atoms_that_hold_it": {"Al": 2.45, "O": -1.68}}}, "frozen_removal_energy": {"about": "The energy to take the kicked atoms far away with every atom frozen, theirs and the slab's, as single points on the r²SCAN structure. The slab and the free atoms are each neutral, and each the lowest that a few starting spins led to. The other methods start from r²SCAN's electronic states, and only rVV10 has long-range dispersion. Nothing relaxes, so it's more than a desorption energy.", "eV": {"r²SCAN": 13.2, "r²SCAN+rVV10": 13.38, "PBEsol": 12.85, "RPBE": 11.48}, "the_methods": "agree that it costs energy", "spread_eV": 1.9, "spread_%_of_r²SCAN's": 14.4, "moments_in_r²SCAN_μB": {"free Al": 1, "the slab that is left": 1.18}, "note": "The slab that is left has 1.0 μB in PBEsol and 1.0 μB in RPBE."}, "trials_in_r²SCAN": [{"kick_eV": 14.7, "outcome": "Al comes clear, but would fall back", "after_fs": 184, "steps_calculated": 91, "highest_rise_Å": 6.95, "kinetic_energy_along_the_normal_eV": 0.3, "binding_that_remains_eV": 0.66, "spare_eV": -0.27, "gained_by_changes_of_spin_state_eV": 0.1, "drift_of_the_total_energy_%_of_the_kick": -0.6}, {"kick_eV": 15.51, "outcome": "Al leaves", "after_fs": 97, "steps_calculated": 67, "highest_rise_Å": 5.69, "kinetic_energy_along_the_normal_eV": 1.82, "binding_that_remains_eV": 0.6, "spare_eV": 1.25, "gained_by_changes_of_spin_state_eV": 0.03, "drift_of_the_total_energy_%_of_the_kick": -0.2}, {"kick_eV": 18.77, "outcome": "Al leaves", "after_fs": 63, "steps_calculated": 63, "highest_rise_Å": 5.19, "kinetic_energy_along_the_normal_eV": 5.56, "binding_that_remains_eV": 0.8, "spare_eV": 4.86, "gained_by_changes_of_spin_state_eV": 0.06, "drift_of_the_total_energy_%_of_the_kick": -0.6}], "the_slowest_flight_that_left": {"about": "In r²SCAN, after the kick of 15.51 eV. The rise, the kinetic energy and the pull are along the normal, for the centre of mass of the kicked atoms with any ligands that hung on them, less any that have broken away. Their moment is that within the PAW spheres, which hold only part of it.", "columns": ["fs", "rise_Å", "kinetic_energy_eV", "the_cell's_potential_energy_eV", "pull_back_eV_per_Å", "moment_μB"], "rows": [[5.2, 0.54, 14.06, 1.38, 4.58, 0.0], [10.76, 1.07, 12.1, 3.19, 3.07, 0.18], [15.73, 1.52, 10.32, 4.68, 5.04, 0.22], [22.37, 2.05, 7.98, 6.36, 3.52, 0.0], [29.88, 2.59, 6.28, 7.67, 3.02, 0.0], [36.9, 3.03, 5.02, 8.43, 2.6, 0.0], [46.45, 3.57, 3.8, 9.32, 1.95, 0.0], [55.45, 4.01, 3.06, 9.76, 1.44, 0.0], [67.5, 4.54, 2.44, 10.24, 0.93, 0.06], [80.78, 5.07, 2.07, 10.13, 0.52, 0.08], [92.54, 5.51, 1.88, 10.63, 0.36, 0.09]], "hardest_pull_eV_per_Å": 5.08, "at_a_rise_of_Å": 1.61, "as_Al_comes_clear": {"angle_from_the_normal_deg": 11, "kinetic_energy_of_its_sideways_motion_eV": 0.07, "kinetic_energy_of_the_slab_eV": 2.94, "largest_move_of_an_atom_of_the_slab_Å": 1.37}}, "least_energy_of_a_particle_that_could_give_the_kick": {"about": "By the kinematics of one elastic head-on collision, from the r²SCAN threshold. They hold only for one direct hit from behind the atom, as by an electron that has crossed a thin foil, and aren't thresholds for a plasma's ions.", "an_ion_eV": {"He": 33.0, "Ne": 15.2, "Ar": 15.4, "Kr": 20.1, "Xe": 26.2}, "an_electron_keV": 158.0}, "tests_of_the_method": {"The frozen removal energy in r²SCAN on a shifted 3×4 mesh": {"eV": 13.26, "difference_eV": 0.07, "difference_%": 0.5}, "The frozen removal energy in r²SCAN with harder or semicore PAW files at 600 eV": {"eV": 13.17, "difference_eV": -0.03, "difference_%": -0.2}}, "structure": {"about": "In Å, with atoms counted from 0.", "cell": [[11.281, 0.0, 0.0], [0.0, 7.977, 0.0], [0.0, 0.0, 25.9]], "symbols": ["Al", "Al", "Al", "Al", "Al", "Al", "Al", "Al", "Al", "Al", "Al", "Al", "Al", "Al", "Al", "Al", "Al", "Al", "Al", "Al", "Al", "Al", "Al", "Al", "Al", "Al", "Al", "Al", "Al", "Al", "Al", "Al", "Al", "Al", "Al", "Al", "Al", "Al", "Al", "Al", "Al", "Al", "Al", "Al", "Al", "Al", "Al", "Al", "Al", "Al", "Al", "Al", "Al", "Al", "Al", "Al", "Al", "Al", "Al", "Al", "Al", "Al", "Al", "Al", "O", "O", "O", "O", "O", "O", "O", "O"], "positions": [[1.41, 1.994, 2.0], [1.41, 5.983, 2.0], [4.23, 1.994, 2.0], [4.23, 5.983, 2.0], [7.051, 1.994, 2.0], [7.051, 5.983, 2.0], [9.871, 1.994, 2.0], [9.871, 5.983, 2.0], [2.82, 3.988, 3.41], [2.82, 0.0, 3.41], [5.64, 3.988, 3.41], [5.64, 0.0, 3.41], [8.461, 3.988, 3.41], [8.461, 0.0, 3.41], [0.0, 3.988, 3.41], [0.0, 0.0, 3.41], [4.23, 5.983, 4.82], [4.23, 1.994, 4.82], [7.051, 5.983, 4.82], [7.051, 1.994, 4.82], [9.871, 5.983, 4.82], [9.871, 1.994, 4.82], [1.41, 5.983, 4.82], [1.41, 1.994, 4.82], [5.642, -0.018, 6.274], [5.628, 4.024, 6.246], [8.478, -0.019, 6.251], [8.469, 4.012, 6.264], [7.038, 2.008, 7.629], [7.038, 5.982, 7.819], [9.892, 1.999, 7.665], [9.843, 5.988, 7.792], [8.423, 3.989, 9.171], [8.349, 0.037, 9.067], [0.002, 4.031, 9.101], [-0.002, -0.073, 9.156], [9.831, 5.952, 10.753], [9.923, 1.899, 10.363], [1.477, 6.067, 10.792], [1.38, 1.999, 10.44], [0.045, 0.199, 11.963], [-0.039, 3.878, 11.85], [2.694, 0.299, 11.961], [2.676, 3.877, 11.805], [11.284, -0.015, 6.261], [11.284, 3.994, 6.248], [14.096, -0.013, 6.288], [14.096, 3.993, 6.266], [12.705, 1.97, 7.715], [12.708, 5.994, 7.758], [15.525, 1.966, 7.697], [15.541, 6.006, 7.8], [14.143, 4.04, 9.131], [14.205, -0.036, 9.207], [5.643, 3.977, 9.092], [5.654, -0.691, 9.873], [15.695, 6.228, 12.751], [15.536, 1.974, 10.477], [7.016, 6.232, 12.708], [6.918, 1.89, 10.368], [5.543, 1.044, 13.064], [5.648, 4.052, 13.537], [8.49, 0.444, 12.093], [8.487, 3.535, 11.851], [16.946, 6.423, 11.448], [7.046, 8.055, 13.148], [5.543, 2.439, 14.03], [5.705, 5.811, 13.946], [4.051, -0.039, 13.132], [8.591, -1.378, 11.9], [3.993, 4.489, 12.811], [7.268, 4.401, 12.774]], "held_atoms": [0, 1, 2, 3, 4, 5, 6, 7, 8, 9, 10, 11, 12, 13, 14, 15, 16, 17, 18, 19, 20, 21, 22, 23], "kicked_atoms": [61], "direction_of_the_kick": [0, 0, 1], "moves_of_over_0.2_Å_by_the_end_of_the_trial_at_15.51_eV": {"Al 38": [-0.22, -0.03, -0.24], "Al 42": [0.22, -0.1, 0.05], "Al 43": [0.03, 0.15, 0.29], "Al 55": [-0.01, -0.42, 0.64], "Al 56": [0.13, -0.08, 0.56], "Al 58": [0.16, -0.21, 0.36], "Al 60": [0.0, -0.39, 1.18], "Al 61": [0.02, -0.23, 5.69], "Al 63": [-0.01, -0.02, 0.25], "O 64": [0.07, -0.54, 0.48], "O 65": [0.0, 0.35, 0.1], "O 66": [-0.35, -0.45, 1.21], "O 67": [0.27, 0.54, 0.3], "O 68": [0.02, 0.05, 0.21], "O 69": [-0.01, 0.2, -0.05], "O 70": [-0.93, 0.98, 0.21], "O 71": [0.94, 0.26, 0.49]}}, "run_times": ["r²SCAN relaxation in VASP (72 atoms): 1,272 s on 32 vCPUs (AMD EPYC).", "single point in VASP (r²SCAN), 9 runs (71 to 72 atoms): 102 to 5,830 s each on 32 vCPUs (AMD EPYC, Intel Xeon).", "single points of a free atom or molecule in VASP, in several spin states (r²SCAN), 2 runs (1 atoms): 30 to 41 s each on 16 vCPUs (AMD EPYC).", "a leg of a r²SCAN trajectory in VASP, 8 runs (72 atoms): 1,620 to 9,719 s each on 32 vCPUs (AMD EPYC).", "single points in VASP (r²SCAN, r²SCAN+rVV10, PBEsol, RPBE), 2 runs (71 to 72 atoms): 319 to 1,059 s each on 32 vCPUs (AMD EPYC).", "single points of a free atom or molecule in VASP, in several spin states (r²SCAN, r²SCAN+rVV10, PBEsol, RPBE) (1 atoms): 40 s on 16 vCPUs (AMD EPYC).", "r²SCAN single point in VASP, with Bader's charges by critic2 (72 atoms): 180 s on 32 vCPUs (AMD EPYC)."]}